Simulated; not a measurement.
{"formula": "LaCoRu", "space_group": "Imma", "property": "plasma frequency and Fermi velocity", "method": {"name": "r²SCAN", "program": "The DFT code and BoltzTraP2 26.3.1", "known_error": "In our tests on 28 metals, its plasma frequencies missed the measured ones by 13% in the median and were mostly too high, most of all in the magnets Fe and FeSn, at 1.7 and 2.6 times the measured."}, "notes": ["BoltzTraP2 interpolated the bands from 308 irreducible k-points. The sums over the Fermi surface are at 300 K, without spin–orbit coupling. The plasma frequency is Drude's, unscreened. All electrons are taken to have one mean free path λ, which isn't calculated. Correlations that make electrons heavier are left out.", "These are the figures of the magnetic order that is given, and can change much with that order.", "The remaining notes are on the crystal's structure and ground state.", "r²SCAN puts the magnetic metals Cr, Fe and Co too low in energy beside many of their compounds, so one that has been made can seem unstable, most of all where that element is among its competing phases.", "r²SCAN can give a metal moments that are too large, or that the real one lacks, and can choose the wrong order."], "caution": "The crystal's structure or ground state is in some doubt; see the notes after the results.", "values": {"plasma_frequency_eV": 3.31, "rms_fermi_velocity_1e5_m_per_s": 3.51, "resistivity_times_mean_free_path_1e-16_ohm_m2": 17.1, "lowest_plasma_frequency_eV": 2.68, "highest_plasma_frequency_eV": 3.67, "resistivity_times_mean_free_path_along_best_axis_1e-16_ohm_m2": 14.2, "resistivity_times_mean_free_path_along_worst_axis_1e-16_ohm_m2": 22.7, "spin_polarisation_of_current_percent": -23}, "structure": {"cell": {"a": 5.518, "b": 5.816, "c": 6.825}, "sites": [["La", "4e", 0, 0.25, 0.6141], ["Co", "4a", 0, 0, 0], ["Ru", "4c", 0.25, 0.25, 0.25]], "relaxed_in": "r²SCAN", "starting_structure": "a calculated one from the Alexandria database"}, "ground_state": {"method": "r²SCAN", "program": "dft", "energy_above_hull_meV_per_atom": 74, "magnetic_order": "ferromagnetic"}, "notes_on_the_results": {"notes": ["The plasma frequency is 3.67 eV along c, 3.50 along a and 2.68 along b, with a root mean square of 3.31.", "The resistivity times λ is 14.2 × 10⁻¹⁶ Ω m² along c, 16.3 along a and 22.7 along b, with a harmonic mean of 17.1.", "The mean plasma frequency is 2.05 eV for the majority spin and 2.60 eV for the minority spin, which add in squares. In these sums the two spins have 0.17 and 0.45 states per eV and atom, with root-mean-square velocities of 4.17 and 3.23 × 10⁵ m/s. With one relaxation time, the current's spin polarisation is 23%, in favour of the minority spin.", "The remaining notes are on the crystal's structure and ground state.", "The crystal's relaxation moved far from the starting structure."]}, "run_times": {"this_property": ["r²SCAN single point with band energies, 3 runs (6 atoms, 864 k-points, spin-polarised): from 20 s (bands at 125 k-points) to 22 s (bands at 308 k-points) on 16 vCPUs (AMD EPYC), summing to 63 s.", "BoltzTraP2, band interpolation and Boltzmann transport, 2 runs (6 atoms, 12 bands): 6 s (125 irreducible k-points) and 6 s (308 irreducible k-points) on 4 vCPUs (Intel Xeon).", "Together these used 18 vCPU-minutes."]}}